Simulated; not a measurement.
{"subject": "Diffusion of one Hf adatom at a close-packed step of Au(100)", "series": ["Adatoms at a close-packed step of Au(100), in which the adatom changes", "Hf adatoms at a close-packed step of metals' fcc (100) faces, in which the substrate's metal changes"], "substrate": "The cell has Au₈₀ and one adatom, in 11.60 × 13.29 Å at 84°, and is 24.1 Å high. It was cut from the fcc crystal (a = 4.101 Å in r²SCAN+rVV10), with close-packed rows along x, and its lowest 40 atoms are held. The slab is the vicinal (9 1 1) face, whose straight steps have no kinks and lie only four or five rows apart. The clean slab was relaxed in each semilocal method, also from one random shake, which found nothing lower by over 0.02 eV. No other reconstruction was tried, whatever the real face does.", "method": {"r²SCAN+rVV10": "Plane-wave PAW in the DFT code, with a cutoff of 450 eV (the middle of a smooth one), 3 × 3 k-points centred on Γ, Gaussian smearing of 0.15 eV extrapolated to zero, and a dipole correction. Sites and saddles were run without spin, unless a test of each found a lower magnetic state. Each site and saddle is converged to 0.03 eV/Å on DFT's own forces, and each saddle's DFT curvature along its path is negative or nearly zero, unless a doubt says otherwise. Forces had an SCF tolerance of 1e-6 eV an atom, which is looser than the default. Each energy had the default, and the program's search for lower electronic states.", "PBEsol": "Converged in the same way at its own lattice constant (-0.4%), with a cutoff of 420 eV. Its points began at r²SCAN+rVV10's, and it had no search of its own for other sites or paths.", "RPBE": "Converged in the same way at its own lattice constant (+2.4%), with a cutoff of 420 eV. r²SCAN+rVV10's points didn't give its barriers, so it had a search of its own, from those paths.", "search": "The learned potential PET-MAD-S v1.6.0 and then PET-OMAD-S v1.0.0, corrected to this case's 37 r²SCAN+rVV10 points, proposed the structures. From 18 unlike places it found 1 site and traced 1 path between sites. Exchange with the surface's atoms isn't covered. Every energy here is DFT's, but which sites a saddle joins, and the stability of each point in other directions, rest on that corrected potential.", "left_out": "The energies have no zero-point or thermal part, and no spin–orbit coupling. The cell is neutral, and the surface has no defects but those named."}, "known_errors": ["Against 5 measured barriers along steps, r²SCAN+rVV10's median error is 35% (0.27 eV), and against 10 measured Ehrlich–Schwoebel barriers it is 0.15 eV (120% of their mean size), with 0.68 eV the worst. PBEsol's are 39% and 136%, and RPBE's 30% and 98%. Always guessing the median measured value would err by 18% and 0.05 eV (44%), so both miss our marks. It was noticed afterwards that one measured descent probably counts from a trap at the step's brink. Counted so, r²SCAN+rVV10's median error falls to 0.10 eV (85%), which still misses. Real steps have kinks, at which descent can be easier. On flat faces, mostly of metals, r²SCAN+rVV10's barriers have a median error of 26% against 87 measurements, which misses our mark of 20%.", "Against 26 measured adsorption energies of metal atoms, nearly all on metals, r²SCAN+rVV10's median error is 26% (0.53 eV; always guessing the measured median gives 15%), and it binds too strongly in 21. That misses our mark of 10%.", "A harder search from other starts, begun on another potential, was made for 7 random cases of this sort (1 slower one had not ended, and may do worse). It changed none of 27 barriers by over 0.03 eV, and 1 more had a value in only one of the searches. Rearranged structures are only met by chance, and it met one over 0.1 eV below the usual search's lowest in none of those cases.", "In 4 random cases at steps, one more layer with a finer k-mesh and more vacuum changed barriers by a mean of 0.02 eV (4% of their mean size) and at most 0.05 eV, and adsorption energies by a mean of 0.01 eV (1% or less of their mean size) and at most 0.01 eV. It changed one case's Ehrlich–Schwoebel barriers by more, from +0.09 to -0.06 eV by a hop, and from -0.07 to -0.16 by exchange. Wider terraces weren't tried. "], "meanings": "An adsorption energy is from the clean slab and the free atom, and is negative where the atom binds. The terrace's hop runs along the step, between the first and second rows behind the edge's own. A barrier for descending counts from the lowest site at the brink, or from the terrace's if the brink has none. An Ehrlich–Schwoebel barrier is the descent's saddle less that of the terrace's hop. In an exchange the adatom takes the place of an atom of the edge, and pushes it out to the step's foot. Exchange on the terrace and along the foot isn't covered, though on some (100) faces it is the terrace's easier move.", "doubts": ["Some of these results are doubtful; see the notes after them."], "energies_eV": {"adsorption energy at the step's foot": {"r²SCAN+rVV10": -6.489, "PBEsol": -6.948}, "adsorption energy in the rearranged structure": {"r²SCAN+rVV10": -8.445}}, "not_found": ["r²SCAN+rVV10 has no barrier for hopping on the terrace, as its search found no stable site or no path for that.", "RPBE has no barrier for hopping on the terrace, as its search found no stable site or no path for that.", "RPBE has no barrier for hopping along the step's foot, as the paths that were tried lead down into a rearranged structure.", "r²SCAN+rVV10 has no barrier for descending by a hop, as its search found no stable site or no path for that.", "RPBE has no barrier for descending by a hop, as the paths that were tried lead down into a rearranged structure.", "The barrier for hopping along the step's foot isn't given in r²SCAN+rVV10 and PBEsol, as a structure that it uses has a whole endless row of the surface slid along, which only so small a cell allows."], "agreement_between_methods": ["The adsorption energy at the step's foot spans 0.459 eV among these 2 methods, or 7% of their mean size.", "They agree on the sign of each energy that more than one of them gives."], "sites_and_saddles_in_r²SCAN+rVV10": {"site at the step's foot": {"nearest_neighbours_A": "2 Au at 2.63, 2 Au at 2.65, 1 Au at 2.76", "distance_beyond_the_edge's_row_A": 2.98, "height_over_the_edge's_row_A": -0.28, "most_displaced_atom_of_the_slab": "Au, by 0.27 Å", "adatom's_Bader_charge_e": 1.81, "adatom's_Hirshfeld_moment_muB": 0.0, "change_in_the_work_function_eV": -0.44, "atoms_around_the_adatom_A": "Hf 0.00 0.00 0.00; Au 1.64 -1.05 -1.76; Au -1.66 -1.04 -1.75; Au 1.57 1.82 -1.10; Au -1.58 1.82 -1.10; Au -0.01 -2.76 -0.10; Au -0.01 0.56 -3.53; Au 2.90 -3.01 -0.16; Au -2.92 -3.00 -0.16"}, "saddle along the step's foot, whose barrier isn't given": {"nearest_neighbours_A": "1 Au at 2.53, 2 Au at 2.73, 1 Au at 2.75, 2 Au at 2.78", "distance_beyond_the_edge's_row_A": 2.32, "height_over_the_edge's_row_A": 0.15, "most_displaced_atom_of_the_slab": "Au, by 1.33 Å, with its neighbours 1 Au at 2.65, 1 Hf at 2.73, 1 Au at 2.73, 1 Au at 2.79 Å", "adatom's_Bader_charge_e": 1.86, "adatom's_Hirshfeld_moment_muB": 0.0, "change_in_the_work_function_eV": -0.38, "adatom's_rough_share_of_the_motion_along_the_path": 0.18, "atoms_around_the_adatom_A": "Hf 0.00 0.00 0.00; Au -0.01 -0.40 -2.50; Au -2.63 0.07 -0.70; Au 2.64 0.05 -0.68; Au -0.01 2.35 -1.43; Au 1.43 -2.37 -0.28; Au -1.44 -2.36 -0.28; Au 2.87 2.53 -1.61; Au -2.89 2.56 -1.59; Au -0.01 -3.28 -2.61"}, "rearranged structure": {"nearest_neighbours_A": "1 Au at 2.67, 1 Au at 2.81, 1 Au at 2.82, 1 Au at 2.83, 1 Au at 2.85, 1 Au at 2.88, 1 Au at 2.89, 1 Au at 2.90, 1 Au at 2.91, 1 Au at 2.96, 1 Au at 3.04", "distance_beyond_the_edge's_row_A": 1.57, "height_over_the_edge's_row_A": -1.86, "most_displaced_atom_of_the_slab": "Au, by 2.48 Å, with its neighbours 1 Hf at 2.67, 1 Au at 2.75, 1 Au at 2.79 Å", "adatom's_Bader_charge_e": 2.01, "adatom's_Hirshfeld_moment_muB": 0.0, "change_in_the_work_function_eV": -0.09, "atoms_around_the_adatom_A": "Hf 0.00 0.00 0.00; Au -1.39 1.08 2.00; Au 1.42 -1.77 1.66; Au 2.80 0.22 0.27; Au 1.41 1.70 -1.77; Au -1.50 -1.73 1.71; Au -1.48 1.70 -1.79; Au 1.42 -1.11 -2.25; Au -1.48 -1.10 -2.23; Au -0.06 -2.86 -0.50; Au 0.05 2.91 0.53; Au -3.04 0.03 0.00; Au 2.85 -2.88 -0.54; Au -0.04 0.61 -4.08; Au -2.95 -2.90 -0.51; Au -2.95 2.93 0.52; Au 2.91 2.98 0.50"}}, "clean_surface": {"work_function_eV": {"r²SCAN+rVV10": 5.13, "PBEsol": 5.18, "RPBE": 4.89}}, "free_atom": {"moment_muB": {"r²SCAN+rVV10": 2.0, "PBEsol": 2.0, "RPBE": 2.0}}, "notes_on_the_results": {"doubts": ["The search met a structure in which the atom has gone beneath the surface, or displaced or reacted with its atoms, and which is 1.96 eV lower in r²SCAN+rVV10. So any barriers are those of a metastable adatom, and the barrier to that structure, which wasn't calculated, may be lower."]}, "run_times": ["r²SCAN+rVV10 relaxation of a bulk metal in the DFT code (1 atoms): 8 s on 8 vCPUs (AMD EPYC).", "r²SCAN+rVV10 relaxation of a clean slab (80 atoms): 1,035 s on 16 vCPUs (AMD EPYC 9755).", "search for sites and paths on the learned potential PET-MAD-S v1.6.0 (81 atoms): 239 s on 8 vCPUs (Intel Xeon).", "r²SCAN+rVV10 single points that steer the search in the DFT code, 7 runs (81 atoms): 11 to 27 s each on one H100.", "search for sites and paths on the learned potential PET-OMAD-S v1.0.0, corrected to the DFT points so far, 5 runs (81 atoms): 117 to 266 s each on 8 vCPUs (AMD EPYC, Intel Xeon).", "r²SCAN+rVV10 points that settle a minimum, and its search for lower states, in the DFT code, 3 runs (81 atoms): 40 to 45 s each on one H100.", "r²SCAN+rVV10 points that settle a saddle, and its search for lower states, in the DFT code, 4 runs (81 atoms): 52 to 76 s each on one H100.", "r²SCAN+rVV10 single point of a clean slab, with the search for lower states, in the DFT code (80 atoms): 721 s on 16 vCPUs (AMD EPYC).", "r²SCAN+rVV10 states of a free atom in the DFT code (1 atoms): 61 s on 8 vCPUs (AMD EPYC).", "PBEsol relaxation of a bulk metal in the DFT code (1 atoms): 7 s on 8 vCPUs (AMD EPYC).", "PBEsol relaxation of a clean slab, 2 runs (80 atoms): 87 to 817 s each on 16 vCPUs (Intel Xeon 6975P-C, Intel Xeon Platinum 8488C).", "PBEsol single point of a clean slab, with the search for lower states, in the DFT code (80 atoms): 424 s on 16 vCPUs (Intel Xeon 6975P-C).", "PBEsol states of a free atom in the DFT code (1 atoms): 22 s on 8 vCPUs (AMD EPYC).", "PBEsol points that settle a minimum, and its search for lower states, in the DFT code (81 atoms): 34 s on one H100.", "PBEsol points that settle a saddle, and its search for lower states, in the DFT code, 3 runs (81 atoms): 34 to 39 s each on one H100.", "RPBE relaxation of a bulk metal in the DFT code (1 atoms): 7 s on 8 vCPUs (AMD EPYC).", "RPBE relaxation of a clean slab, 2 runs (80 atoms): 122 to 603 s each on 16 vCPUs (AMD EPYC 9755).", "RPBE single point of a clean slab, with the search for lower states, in the DFT code (80 atoms): 672 s on 16 vCPUs (AMD EPYC 9755).", "RPBE states of a free atom in the DFT code (1 atoms): 27 s on 8 vCPUs (AMD EPYC).", "RPBE points that settle a minimum, and its search for lower states, in the DFT code, 2 runs (81 atoms): 45 to 48 s each on one H100.", "RPBE points that settle a saddle, and its search for lower states, in the DFT code, 3 runs (81 atoms): 44 to 48 s each on one H100.", "search for sites and paths on the learned potential PET-OMat-S v1.0.0, corrected to the DFT points so far, 3 runs (81 atoms): 127 to 359 s each on 8 vCPUs (Intel Xeon).", "RPBE single points that steer the search in the DFT code (81 atoms): 10 s on one H100."]}